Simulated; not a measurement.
{"formula": "CaRu2As2", "space_group": "I4/mmm", "property": "electron–phonon coupling and superconductivity", "method": {"name": "Harmonic phonons and their coupling to the electrons by linear response in r²SCAN, without spin–orbit coupling, and then the isotropic Eliashberg equations, with an assumed μ* of 0.13, the conventional value (arXiv:cond-mat/9604124), which we take at the phonons' root mean square energy", "program": "dft", "known_error": "In our tests on 39 superconductors it gave 0.3 to 5.5 times the measured transition temperature, and typically 1.3 times, on 20 its λ was typically 1.5 times the value inferred from experiment, and a few metals that hardly superconduct, or don't, got transitions of up to 12 K."}, "notes": ["The mesh of phonons stands for a supercell 12 Å wide. The electrons' smearing of 0.4 eV, with which the phonons were calculated, can hide a weak charge-density wave. For the sums over the Fermi surface, the phonons and their coupling were interpolated onto a much denser mesh.", "A transition temperature of zero means that none was found down to 0.1 K."], "values": {"electron_phonon_coupling_lambda": 0.27, "lambda_by_the_element_that_moves": {"Ca": 0.04, "Ru": 0.13, "As": 0.1}, "three_lowest_branches_share_of_lambda_percent": 51, "most_strongly_coupled_share_of_the_zone_that_gives_half_of_lambda_percent": 43, "superconducting_temperature_K": 0.0, "superconducting_temperature_at_other_mu_star_K": {"0.10": 0, "0.16": 0}, "superconducting_temperature_anisotropic_K": 0.0, "sommerfeld_coefficient_with_phonon_enhancement_mJ_per_K2_per_mol_of_formula_units": 4.0, "states_of_both_spins_at_fermi_level_per_eV_per_atom": 0.27, "plasma_energy_eV": 3.8, "root_mean_square_fermi_speed_1e6_m_per_s": 0.61, "coupling_weighted_logarithmic_mean_phonon_energy_meV": 15, "coupling_weighted_root_mean_square_phonon_energy_meV": 19, "lambda_times_mean_square_phonon_energy_meV2": 96, "phonon_energy_below_which_half_of_lambda_lies_meV": 15, "highest_phonon_energy_meV": 36}, "structure": {"cell": {"a": 4.179, "c": 10.365}, "sites": [["Ca", "2a", 0, 0, 0], ["Ru", "4d", 0, 0.5, 0.25], ["As", "4e", 0, 0, 0.3664]], "relaxed_in": "r²SCAN", "starting_structure": "a calculated one from the Materials Project"}, "ground_state": {"method": "r²SCAN", "program": "dft", "energy_above_hull_meV_per_atom": 0, "magnetic_order": "none"}, "notes_on_the_results": {"notes": ["With an eighth of the points on the mesh for the Fermi surface, λ comes out within 1%. The full mesh's density of states is within 3% of the converged one. The phonons' own mesh wasn't refined. At q = (0.5, 0, 0.5) in the reciprocal axes of the cell that is given, where a distortion would double the primitive cell, the phonons are merely interpolated, so an instability there could be missed."]}, "run_times": {"this_property": ["r²SCAN single point, 2 runs (5 atoms): 5 s (128 k-points) and 10 s (972 k-points) on 4 vCPUs (AMD EPYC).", "r²SCAN relaxation (5 atoms, 400 k-points, 3 steps): 9 s on 4 vCPUs (AMD EPYC).", "r²SCAN DFPT electron–phonon coupling with its ground state, Boltzmann resistivity and Eliashberg equations (5 atoms, 432 k-points, 16-point q-mesh, 8,192-point fine k- and q-mesh): 39 min on 16 vCPUs (AMD EPYC).", "Together these used 10 vCPU-hours."]}}